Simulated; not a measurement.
{"material": "amorphous B₀.₆Ga₀.₄O₁.₅ on monolayer MoS₂", "family": "amorphous insulators on monolayer channels", "design": {"channel": "MoS2", "host": "B", "guest": "Ga", "share": 0.4, "nitrogen": 0}, "what": "one periodic stack of amorphous B₀.₆Ga₀.₄O₁.₅ and monolayer MoS₂, with two interfaces", "formula": "Ga23Mo12B35H8O91S24", "method": "A stack is periodic, with one perfect trigonal prismatic sheet of 12 formula units between the two faces of a film of the insulator. The film was melted and quenched alone by the learned potential PET-MAD, with every mass set to 25 u, and four hydrogens on each face, which extra anions balance (two H₂O in an oxide). Restraints kept it within 21 Å, the anions apart, and each hydrogen on an anion near its face. That potential, with D3's dispersion, laid the sheet on the film and set the stack's height. Then r²SCAN+rVV10 relaxed its atoms for up to about eight steps at Γ, and r²SCAN at one other k-point lined up the sheet and the film's middle by the potentials at their atoms. The insulator's edges are medians over 6 cells of the glass alone, which PET-MAD quenched and r²SCAN relaxed. They are from PBE0 with 1/ε∞ of exact exchange, in one snapshot of PET-MAD's zero-point and 300 K vibrations. The sheet is cut from the 2H crystal, as r²SCAN+rVV10 relaxes that. Its edges are the free sheet's in HSE06, each moved as spin–orbit coupling moves r²SCAN's. The code is our DFT code, but for the crystal, the spin–orbit shifts and the glass's ε∞, which are VASP's.", "check_against_measurements": {"summary": "This method failed its check, against 20 barriers for holes by photoemission on MoS₂ and WS₂ of one or more layers. A change of insulator was 1.31 eV off (root mean square), where 0.5 was allowed and predicting no change gives 1.28. The values were 1.0 eV off, and the worst, one each of TiO₂ and ZnO, 2.5 eV. Three changes of channel on silica were 0.95 eV off, against 0.57. Six conduction edges by internal photoemission were from 0.4 eV too low to 1.4 eV too high. These figures are from before hydrogen was tethered to the anions in the melt. The channel's gap, which the barrier for electrons subtracts, is unchecked, as are the density, the permittivity and the bonds.", "properties": {}}, "caveats": ["The barriers rest on the dipoles of the film's faces, which the potential and the assumed amount of hydrogen set, and the standard errors leave that out. The potential feels no long-range field, and nothing keeps a film unpolarised. So a stack's barriers are for the film's middle, between faces whose own can differ by 2 eV. An insulator that is grown on a sheet may meet it quite differently, and its screening of the sheet's gap isn't included.", "A stack has a gap if r²SCAN gives it over 0.3 eV at its one k-point. The others are averaged in, and the mean is unsound if they are the majority.", "By our own rule, a cell is partly crystallised if its cations' strongest Bragg peak is over half a perfect crystal's. Glassy ones have 0.15 to 0.4 of it, and some lie between.", "The hybrid's gaps of these glasses can miss those of real films by about 2 eV either way. Silica's is 9.9 eV against a measured 8.9 (Afanas'ev and Stesmans, 2000).", "The quick quench leaves defects in some films, such as molecules of water, or silicon with under four anions."], "this_stack": {"electron_barrier_ev": 1.336, "hole_barrier_ev": 3.924, "r2scan_gap_at_one_k_point_ev": 2.133}, "mean_of_all_stacks": {"electron_barrier_ev": 1.578, "hole_barrier_ev": 3.681, "percent_with_a_gap": 100.0}, "partly_crystallised": false, "strongest_bragg_peak_of_the_cations": 0.177, "closest_pair_across_without_hydrogen": {"atoms": "S–O", "angstrom": 3.08}, "hydrogens_on_no_anion": 0, "oxygens_with_two_or_more_hydrogens": 0, "quench_ps": 14.4, "structure_from_learned_potential": {"lattice_angstrom": [[11.0, 0.0, 0.0], [-5.5, 9.526, 0.0], [0.0, 0.0, 26.392]], "sites_fractional": [["Mo", 0.1567, 0.6695, 0.051], ["S", 0.8219, 0.3356, 0.9926], ["S", 0.8223, 0.3351, 0.1102], ["Mo", 0.3227, 0.0027, 0.0504], ["S", 0.9901, 0.6694, 0.9926], ["S", 0.9906, 0.6704, 0.11], ["Mo", 0.1551, 0.1692, 0.0501], ["S", 0.8227, 0.8355, 0.9915], ["S", 0.8226, 0.8367, 0.1094], ["Mo", 0.3235, 0.5029, 0.0505], ["S", 0.9884, 0.1694, 0.9913], ["S", 0.9869, 0.1669, 0.1088], ["Mo", 0.49, 0.8364, 0.0505], ["S", 0.1559, 0.5027, 0.992], ["S", 0.1566, 0.5025, 0.1096], ["Mo", 0.49, 0.3362, 0.0504], ["S", 0.1556, 0.0022, 0.9912], ["S", 0.1559, 0.0041, 0.1089], ["Mo", 0.6565, 0.6692, 0.0506], ["S", 0.3234, 0.3365, 0.9913], ["S", 0.323, 0.3358, 0.109], ["Mo", 0.8215, 0.0022, 0.05], ["S", 0.4904, 0.6699, 0.9917], ["S", 0.4902, 0.6701, 0.1094], ["Mo", 0.6555, 0.1687, 0.0509], ["S", 0.3228, 0.8355, 0.9917], ["S", 0.3233, 0.8367, 0.1096], ["Mo", 0.8228, 0.5025, 0.0513], ["S", 0.4899, 0.1698, 0.9916], ["S", 0.4889, 0.1696, 0.1095], ["Mo", 0.9894, 0.8361, 0.0507], ["S", 0.6571, 0.5027, 0.9918], ["S", 0.6556, 0.5028, 0.1097], ["Mo", 0.9888, 0.3349, 0.0509], ["S", 0.6554, 0.0033, 0.9915], ["S", 0.656, 0.0026, 0.1095], ["O", 0.0434, 0.8728, 0.3414], ["Ga", 0.8493, 0.7269, 0.8025], ["O", 0.0206, 0.71, 0.7883], ["O", 0.4031, 0.2327, 0.6001], ["Ga", 0.7988, 0.5078, 0.6402], ["O", 0.8863, 0.9634, 0.7228], ["O", 0.7363, 0.2644, 0.5056], ["O", 0.1409, 0.8347, 0.8613], ["O", 0.8865, 0.9675, 0.603], ["B", 0.8603, 0.2019, 0.3027], ["B", 0.4749, 0.0004, 0.8181], ["O", 0.0758, 0.1392, 0.7699], ["B", 0.2386, 0.7413, 0.4981], ["O", 0.5789, 0.8202, 0.3638], ["B", 0.1826, 0.6142, 0.2991], ["B", 0.1672, 0.3837, 0.332], ["B", 0.2485, 0.0001, 0.2568], ["O", 0.3261, 0.3739, 0.7245], ["B", 0.9617, 0.0012, 0.7678], ["Ga", 0.2309, 0.7112, 0.6189], ["O", 0.8522, 0.0986, 0.3347], ["O", 0.1953, 0.3261, 0.6348], ["Ga", 0.56, 0.1783, 0.371], ["B", 0.6569, 0.7672, 0.521], ["O", 0.8235, 0.2754, 0.8738], ["O", 0.371, 0.1063, 0.4039], ["O", 0.1952, 0.6673, 0.8284], ["O", 0.8345, 0.5687, 0.4852], ["O", 0.1736, 0.9701, 0.2189], ["O", 0.2064, 0.4331, 0.5565], ["O", 0.9751, 0.2467, 0.696], ["O", 0.0068, 0.064, 0.2652], ["O", 0.8494, 0.5827, 0.3126], ["O", 0.8346, 0.0371, 0.4301], ["O", 0.8897, 0.0257, 0.5159], ["B", 0.193, 0.2362, 0.3936], ["O", 0.644, 0.3222, 0.6156], ["O", 0.6724, 0.8781, 0.7673], ["O", 0.9935, 0.3568, 0.809], ["B", 0.0624, 0.2268, 0.255], ["O", 0.1295, 0.1094, 0.369], ["O", 0.7956, 0.6684, 0.6252], ["O", 0.983, 0.1904, 0.87], ["O", 0.5916, 0.8278, 0.551], ["B", 0.5357, 0.3107, 0.5854], ["O", 0.0272, 0.8567, 0.6835], ["O", 0.6888, 0.3817, 0.8533], ["O", 0.2456, 0.6591, 0.5383], ["B", 0.4236, 0.3669, 0.7531], ["O", 0.7378, 0.6214, 0.854], ["O", 0.1185, 0.2589, 0.2054], ["O", 0.1464, 0.496, 0.3266], ["B", 0.6713, 0.1499, 0.4771], ["O", 0.9458, 0.5512, 0.6865], ["O", 0.5496, 0.4942, 0.7605], ["O", 0.7889, 0.2788, 0.688], ["B", 0.3564, 0.1892, 0.4404], ["Ga", 0.8764, 0.4386, 0.5169], ["Ga", 0.3334, 0.6787, 0.7112], ["Ga", 0.4397, 0.2296, 0.8424], ["B", 0.3706, 0.0375, 0.7325], ["B", 0.8264, 0.1794, 0.696], ["O", 0.5763, 0.6131, 0.3338], ["O", 0.1673, 0.3044, 0.2932], ["O", 0.2698, 0.718, 0.4507], ["B", 0.5362, 0.3487, 0.4943], ["O", 0.7872, 0.6543, 0.7394], ["O", 0.596, 0.0088, 0.5937], ["Ga", 0.1341, 0.2118, 0.8366], ["O", 0.4288, 0.9973, 0.769], ["O", 0.2579, 0.4098, 0.8322], ["O", 0.5559, 0.025, 0.3419], ["O", 0.6079, 0.017, 0.4997], ["O", 0.1761, 0.5074, 0.7323], ["Ga", 0.8282, 0.6609, 0.5524], ["B", 0.1618, 0.5118, 0.5297], ["O", 0.9403, 0.9167, 0.8073], ["B", 0.6431, 0.4812, 0.8571], ["B", 0.1147, 0.8257, 0.5489], ["O", 0.4327, 0.2152, 0.484], ["Ga", 0.9471, 0.6994, 0.3682], ["O", 0.1633, 0.1021, 0.6704], ["O", 0.9925, 0.8221, 0.5405], ["O", 0.4011, 0.7208, 0.6431], ["O", 0.6613, 0.1507, 0.4243], ["Ga", 0.149, 0.2454, 0.7066], ["B", 0.9351, 0.2737, 0.8511], ["O", 0.9399, 0.2443, 0.2606], ["O", 0.5985, 0.4364, 0.4536], ["B", 0.9607, 0.0243, 0.5589], ["B", 0.1794, 0.4205, 0.6068], ["B", 0.5431, 0.8386, 0.7863], ["B", 0.9308, 0.5584, 0.2785], ["B", 0.1215, 0.7332, 0.8262], ["B", 0.7369, 0.5366, 0.4484], ["O", 0.6835, 0.8232, 0.6759], ["O", 0.9187, 0.5182, 0.8881], ["O", 0.0738, 0.6342, 0.2825], ["O", 0.2763, 0.8407, 0.3759], ["B", 0.6662, 0.5291, 0.7329], ["B", 0.8112, 0.3922, 0.8712], ["B", 0.8134, 0.9647, 0.4731], ["O", 0.4077, 0.2475, 0.7749], ["O", 0.2243, 0.9775, 0.7321], ["O", 0.5014, 0.4142, 0.8643], ["Ga", 0.0187, 0.4354, 0.6898], ["O", 0.3178, 0.7161, 0.2909], ["O", 0.7933, 0.8247, 0.3442], ["O", 0.7078, 0.8248, 0.4747], ["Ga", 0.2257, 0.9922, 0.3595], ["O", 0.22, 0.7508, 0.6905], ["B", 0.651, 0.7514, 0.3466], ["Ga", 0.1703, 0.5044, 0.8033], ["O", 0.8603, 0.4598, 0.2422], ["Ga", 0.8599, 0.842, 0.653], ["O", 0.4273, 0.7196, 0.7688], ["O", 0.4402, 0.1026, 0.6899], ["Ga", 0.2251, 0.1868, 0.6042], ["O", 0.2424, 0.1433, 0.8641], ["O", 0.7824, 0.2623, 0.3181], ["O", 0.3218, 0.036, 0.2979], ["O", 0.0458, 0.4575, 0.5023], ["O", 0.1622, 0.8176, 0.596], ["B", 0.1974, 0.7391, 0.4116], ["O", 0.7276, 0.0464, 0.7024], ["O", 0.5812, 0.3902, 0.542], ["O", 0.5646, 0.3243, 0.3415], ["O", 0.1285, 0.5023, 0.6288], ["O", 0.1963, 0.8351, 0.5064], ["O", 0.5307, 0.9149, 0.8259], ["Ga", 0.9555, 0.9938, 0.3318], ["B", 0.6031, 0.9647, 0.5464], ["O", 0.2776, 0.2504, 0.4342], ["Ga", 0.7038, 0.0188, 0.3833], ["O", 0.6632, 0.4359, 0.6972], ["O", 0.8869, 0.53, 0.5764], ["Ga", 0.6079, 0.2469, 0.6803], ["O", 0.0574, 0.6649, 0.4093], ["O", 0.1035, 0.1018, 0.5555], ["O", 0.773, 0.5968, 0.4012], ["Ga", 0.053, 0.7216, 0.718], ["Ga", 0.5851, 0.8545, 0.6263], ["O", 0.6647, 0.6617, 0.5407], ["Ga", 0.6577, 0.5082, 0.3422], ["B", 0.737, 0.926, 0.7199], ["O", 0.467, 0.0828, 0.8544], ["B", 0.145, 0.9837, 0.6937], ["Ga", 0.4248, 0.8389, 0.3385], ["O", 0.1823, 0.3499, 0.381], ["H", 0.9167, 0.4262, 0.2258], ["H", 0.7772, 0.3211, 0.2918], ["H", 0.219, 0.3083, 0.2068], ["H", 0.0569, 0.03, 0.244], ["H", 0.3565, 0.4459, 0.8422], ["H", 0.8918, 0.5896, 0.8888], ["H", 0.2053, 0.8399, 0.8872], ["H", 0.1974, 0.0412, 0.8611]]}, "structure_after_r2scan": {"lattice_angstrom": [[11.0, 0.0, 0.0], [-5.5, 9.526, 0.0], [0.0, 0.0, 26.392]], "sites_fractional": [["Mo", 0.1039, 0.6708, 0.0395], ["S", 0.7696, 0.337, 0.9811], ["S", 0.77, 0.3368, 0.0991], ["Mo", 0.2699, 0.0049, 0.0392], ["S", 0.9367, 0.6712, 0.9809], ["S", 0.938, 0.6716, 0.099], ["Mo", 0.1033, 0.1711, 0.0396], ["S", 0.7708, 0.8383, 0.9803], ["S", 0.7704, 0.8381, 0.0988], ["Mo", 0.2709, 0.5048, 0.0393], ["S", 0.9365, 0.1713, 0.9807], ["S", 0.9366, 0.1705, 0.0989], ["Mo", 0.4376, 0.838, 0.0391], ["S", 0.1038, 0.5038, 0.9803], ["S", 0.1045, 0.5045, 0.0988], ["Mo", 0.4377, 0.3381, 0.0392], ["S", 0.1024, 0.0041, 0.9803], ["S", 0.1038, 0.0049, 0.0987], ["Mo", 0.6042, 0.6715, 0.0395], ["S", 0.2703, 0.3378, 0.98], ["S", 0.2715, 0.3382, 0.0981], ["Mo", 0.7702, 0.0046, 0.0395], ["S", 0.4378, 0.6711, 0.98], ["S", 0.4374, 0.6716, 0.0984], ["Mo", 0.6031, 0.1704, 0.0396], ["S", 0.2702, 0.8377, 0.9803], ["S", 0.2709, 0.8384, 0.0984], ["Mo", 0.7707, 0.5044, 0.0401], ["S", 0.4374, 0.1717, 0.98], ["S", 0.4363, 0.171, 0.0985], ["Mo", 0.937, 0.8381, 0.0398], ["S", 0.6057, 0.5053, 0.9807], ["S", 0.6036, 0.5045, 0.0988], ["Mo", 0.9372, 0.3375, 0.0399], ["S", 0.6043, 0.005, 0.98], ["S", 0.6032, 0.0039, 0.0987], ["O", 0.073, 0.8835, 0.3289], ["Ga", 0.8552, 0.7265, 0.8062], ["O", 0.0253, 0.7092, 0.7916], ["O", 0.4166, 0.236, 0.6048], ["Ga", 0.812, 0.5104, 0.6451], ["O", 0.8919, 0.9616, 0.7257], ["O", 0.7512, 0.2592, 0.5104], ["O", 0.1294, 0.8193, 0.8679], ["O", 0.8933, 0.964, 0.6087], ["B", 0.8695, 0.1891, 0.3028], ["B", 0.4797, 0.9998, 0.8237], ["O", 0.0828, 0.1377, 0.7721], ["B", 0.2483, 0.751, 0.5021], ["O", 0.6137, 0.8222, 0.3694], ["B", 0.2006, 0.6039, 0.3046], ["B", 0.1793, 0.3645, 0.3254], ["B", 0.2946, 0.0433, 0.255], ["O", 0.3351, 0.3743, 0.7287], ["B", 0.9681, 0.0003, 0.7708], ["Ga", 0.2423, 0.7139, 0.623], ["O", 0.8697, 0.0902, 0.3358], ["O", 0.2085, 0.3292, 0.6384], ["Ga", 0.58, 0.1753, 0.3727], ["B", 0.6755, 0.7663, 0.5238], ["O", 0.8055, 0.2604, 0.8579], ["O", 0.3913, 0.107, 0.4033], ["O", 0.2009, 0.6673, 0.831], ["O", 0.8475, 0.5633, 0.4898], ["O", 0.2276, 0.0336, 0.2163], ["O", 0.227, 0.4439, 0.5609], ["O", 0.986, 0.2479, 0.6975], ["O", 0.0024, 0.0419, 0.2593], ["O", 0.8733, 0.5947, 0.3162], ["O", 0.8576, 0.047, 0.4362], ["O", 0.9011, 0.0344, 0.5232], ["B", 0.2198, 0.238, 0.392], ["O", 0.6571, 0.3226, 0.62], ["O", 0.6805, 0.8913, 0.7705], ["O", 0.0022, 0.359, 0.8042], ["B", 0.058, 0.205, 0.2498], ["O", 0.1478, 0.1058, 0.3715], ["O", 0.8071, 0.6694, 0.6291], ["O", 0.9731, 0.1843, 0.8648], ["O", 0.6075, 0.8257, 0.5528], ["B", 0.5488, 0.3084, 0.5892], ["O", 0.0384, 0.8586, 0.6893], ["O", 0.6748, 0.3752, 0.848], ["O", 0.257, 0.666, 0.5408], ["B", 0.43, 0.3637, 0.7578], ["O", 0.7348, 0.6186, 0.8555], ["O", 0.108, 0.2425, 0.2003], ["O", 0.1443, 0.4658, 0.3165], ["B", 0.6888, 0.1489, 0.4797], ["O", 0.9595, 0.5554, 0.6912], ["O", 0.5571, 0.4897, 0.7654], ["O", 0.8006, 0.2829, 0.6938], ["B", 0.3756, 0.1869, 0.4406], ["Ga", 0.8883, 0.4348, 0.5223], ["Ga", 0.3484, 0.6809, 0.7137], ["Ga", 0.441, 0.2266, 0.8474], ["B", 0.3839, 0.0429, 0.7373], ["B", 0.838, 0.1825, 0.6982], ["O", 0.6133, 0.6193, 0.337], ["O", 0.1641, 0.2701, 0.29], ["O", 0.2692, 0.7264, 0.4534], ["B", 0.5503, 0.3365, 0.4967], ["O", 0.7909, 0.6584, 0.7426], ["O", 0.6068, 0.0061, 0.594], ["Ga", 0.1354, 0.2109, 0.8393], ["O", 0.4484, 0.008, 0.7731], ["O", 0.2606, 0.4077, 0.8363], ["O", 0.5754, 0.0171, 0.3475], ["O", 0.6224, 0.0127, 0.5001], ["O", 0.1918, 0.511, 0.7348], ["Ga", 0.8409, 0.6588, 0.5561], ["B", 0.1772, 0.5181, 0.5337], ["O", 0.9462, 0.9165, 0.8105], ["B", 0.636, 0.4797, 0.857], ["B", 0.1267, 0.8313, 0.5545], ["O", 0.4434, 0.2047, 0.4861], ["Ga", 0.951, 0.7332, 0.3692], ["O", 0.1769, 0.104, 0.6752], ["O", 0.0026, 0.8218, 0.5442], ["O", 0.4133, 0.7246, 0.6455], ["O", 0.6844, 0.1565, 0.4269], ["Ga", 0.1588, 0.2466, 0.7102], ["B", 0.9295, 0.2676, 0.8429], ["O", 0.9385, 0.2245, 0.2586], ["O", 0.6155, 0.4215, 0.4557], ["B", 0.9704, 0.0255, 0.5656], ["B", 0.1942, 0.4254, 0.6108], ["B", 0.5503, 0.8424, 0.7906], ["B", 0.9616, 0.5679, 0.287], ["B", 0.1211, 0.7273, 0.8309], ["B", 0.7525, 0.5275, 0.4517], ["O", 0.6882, 0.8204, 0.68], ["O", 0.9122, 0.5016, 0.8776], ["O", 0.1039, 0.6466, 0.2945], ["O", 0.295, 0.8447, 0.3758], ["B", 0.6734, 0.53, 0.737], ["B", 0.7985, 0.3796, 0.8612], ["B", 0.8352, 0.9728, 0.4789], ["O", 0.4104, 0.2431, 0.7795], ["O", 0.2367, 0.978, 0.7372], ["O", 0.496, 0.413, 0.8679], ["Ga", 0.0309, 0.4382, 0.6946], ["O", 0.3418, 0.6932, 0.3034], ["O", 0.8325, 0.8257, 0.3586], ["O", 0.7373, 0.8298, 0.4792], ["Ga", 0.2487, 0.9924, 0.3558], ["O", 0.2347, 0.7542, 0.6947], ["B", 0.6847, 0.7516, 0.3547], ["Ga", 0.1813, 0.5068, 0.8058], ["O", 0.8966, 0.4636, 0.2519], ["Ga", 0.868, 0.8396, 0.6592], ["O", 0.4383, 0.721, 0.7723], ["O", 0.4499, 0.1075, 0.6939], ["Ga", 0.2388, 0.1892, 0.6092], ["O", 0.2416, 0.1421, 0.8677], ["O", 0.7955, 0.2515, 0.32], ["O", 0.358, 0.0534, 0.2973], ["O", 0.0591, 0.4582, 0.5073], ["O", 0.1669, 0.816, 0.6022], ["B", 0.2069, 0.7638, 0.4149], ["O", 0.7383, 0.0483, 0.7016], ["O", 0.5942, 0.3808, 0.5443], ["O", 0.5878, 0.3205, 0.3411], ["O", 0.1404, 0.5048, 0.6328], ["O", 0.218, 0.8519, 0.514], ["O", 0.5326, 0.9117, 0.8314], ["Ga", 0.9854, 0.9999, 0.3292], ["B", 0.6165, 0.9613, 0.5473], ["O", 0.3027, 0.2545, 0.4334], ["Ga", 0.7296, 0.022, 0.3877], ["O", 0.6743, 0.4385, 0.7014], ["O", 0.8981, 0.5281, 0.5813], ["Ga", 0.6188, 0.2503, 0.685], ["O", 0.0716, 0.7267, 0.4158], ["O", 0.1135, 0.0984, 0.5623], ["O", 0.789, 0.5873, 0.405], ["Ga", 0.069, 0.7257, 0.7225], ["Ga", 0.5987, 0.8544, 0.628], ["O", 0.6759, 0.6558, 0.5428], ["Ga", 0.6835, 0.5031, 0.345], ["B", 0.7434, 0.9282, 0.7223], ["O", 0.4618, 0.0756, 0.8602], ["B", 0.1571, 0.9853, 0.6989], ["Ga", 0.4474, 0.8309, 0.3459], ["O", 0.2185, 0.353, 0.3741], ["H", 0.9522, 0.4267, 0.2372], ["H", 0.7991, 0.3189, 0.2952], ["H", 0.1997, 0.2533, 0.1962], ["H", 0.0677, 0.0192, 0.2417], ["H", 0.358, 0.441, 0.8484], ["H", 0.8878, 0.5708, 0.8885], ["H", 0.1901, 0.8238, 0.8955], ["H", 0.1939, 0.0396, 0.8679]]}, "definitions": "The barrier for holes is the channel's valence edge less the insulator's, and that for electrons is the insulator's conduction edge less the channel's. By our own rule, the glass's valence edge passes over one filled level for every 20 anions, which in oxides usually puts it 0.2 to 0.7 eV under the highest, and with nitrogen can put it further. Its conduction edge passes over up to as many empty levels that are spread over fewer than ten atoms.", "run_times": ["r²SCAN and HSE06 on the channel in our DFT code, 2 runs (3 to 12 atoms): 8 to 30 s each on 16 vCPUs (AMD EPYC, Intel Xeon).", "melt, quench and vibrations of the glass with PET-MAD, 6 runs (125 atoms): 2,158 to 3,386 s each on 4 vCPUs (AMD EPYC).", "r²SCAN relaxation of the glass in our DFT code, 6 runs (125 atoms): 205 to 811 s each on 16 vCPUs (AMD EPYC, Intel Xeon).", "levels of the glass in our DFT code, once with HSE06 and twice with dielectric-dependent PBE0, 6 runs (125 atoms): 286 to 542 s each on 16 vCPUs (AMD EPYC).", "melt and quench of the film with PET-MAD, 16 runs (157 atoms): 2,192 to 3,874 s each on 4 vCPUs (AMD EPYC).", "relaxation of the sheet on the film with PET-MAD and D3, 16 runs (193 atoms): 557 to 1,065 s each on 4 vCPUs (AMD EPYC).", "r²SCAN+rVV10 relaxation of the stack in our DFT code, 16 runs (193 atoms): 68 to 177 s each on 16 vCPUs (AMD EPYC, Intel Xeon)."]}